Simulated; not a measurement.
{"formula": "Cd4Al6MoO16", "space_group": "I-43m", "property": "electric field gradients and quadrupole couplings", "method": {"name": "r²SCAN", "program": "dft", "known_error": "In our tests on 74 crystals, 83 quadrupole couplings of various elements lay typically 10% from the measured ones, and within 25% four times in five, though small ones can be far off."}, "notes": ["The gradients are for atoms at rest. Vzz is the tensor's principal value of largest size. A coupling is the size of eQVzz/h, for the isotope's tabulated quadrupole moment Q (Stone, IAEA, INDC(NDS)-0833, 2021). A site's number counts its element's sites in the structure's order.", "The remaining notes are on the crystal's structure and ground state.", "In a wide-gap oxide of Ti, V, Nb, Ta, Mo or W, the gap in r²SCAN is typically 0 to 15% below the measured edge of absorption, by our tests."], "structure": {"cell": {"a": 9.209}, "sites": [["Cd", "8c", 0.2504, 0.2504, 0.2504], ["Al", "12d", 0.25, 0.5, 0], ["Mo", "2a", 0, 0, 0], ["O", "8c", 0.1105, 0.1105, 0.1105], ["O", "24g", 0.1444, 0.1444, 0.5658]], "relaxed_in": "r²SCAN", "starting_structure": "a calculated one from the Materials Cloud three-dimensional crystals database, as copied in the data set Massive Atomic Diversity"}, "values": {"sites": {"Cd": {"Vzz_1e21_V_per_m2": 10.2, "asymmetry": 0.0}, "Al": {"Vzz_1e21_V_per_m2": 0.41, "asymmetry": 0.0, "Vzz_axis": "along ⟨100⟩", "isotope": "27Al", "quadrupole_coupling_size_MHz": 1.46, "highest_NQR_line_MHz": 0.437}, "Mo": {"Vzz_1e21_V_per_m2": 0.0}, "O1": {"Vzz_1e21_V_per_m2": 3.41, "asymmetry": 0.0, "isotope": "17O", "quadrupole_coupling_size_MHz": 2.11, "highest_NQR_line_MHz": 0.633}, "O2": {"Vzz_1e21_V_per_m2": -5.12, "asymmetry": 0.38, "isotope": "17O", "quadrupole_coupling_size_MHz": 3.17, "highest_NQR_line_MHz": 0.925}}}, "ground_state": {"method": "r²SCAN", "program": "dft", "energy_above_hull_meV_per_atom": 39, "magnetic_order": "none"}, "notes_on_the_results": {"notes": ["Among the atoms of Al, Vzz lies along 3 different directions.", "By Löwdin's projections, Al's p orbital along the axis of Vzz holds 0.38 electrons, and the two across it 0.43 each on average. These counts move charge from anions to cations, so they compare only between sites with like neighbours, and to about 0.03 electron. In our tests an imbalance of under 0.2 electron followed the gradient poorly."]}, "run_times": {"this_property": ["r²SCAN single point with electric field gradients (27 atoms, 5×5×5 k-mesh): 17 s on 4 vCPUs (AMD EPYC).", "r²SCAN single point (27 atoms, 5×5×5 k-mesh): 23 s on 4 vCPUs (AMD EPYC).", "Together these used 2.7 vCPU-minutes."]}}